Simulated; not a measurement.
{"formula": "CaCo0.25Mg0.75Si2O6", "space_group": "C2/c", "property": "random alloy", "of": {"alloy": "CaCo1-xMgxSi2O6", "x": 0.75}, "method": {"name": "r²SCAN+U (U = 2.3 eV on Co) on a special quasirandom cell of 120 atoms, at 0 K and without the entropy of mixing; the gap is HSE06's without spin–orbit coupling, from that cell's highest filled level to its lowest empty one", "program": "The DFT code, and icet 4.0 for the arrangement", "known_error": "In our tests on 44 magnetic insulators of 3d metals, HSE06 missed the measured gap, mostly an edge of absorption, by 0.7 eV on average, and was usually too wide."}, "notes": ["The gap is that of one small arrangement, whose outermost levels may lie on a few atoms, so it can differ in a larger cell.", "In our tests two codes' mixing energies differed by up to 1.3 meV per atom, which here would be 0.07 eV in the interaction parameter.", "r²SCAN+U can choose the wrong magnetic order for an end member, or give one to a crystal that really has none.", "The cell holds only 3 Co atoms, so it is a rough stand-in for a random alloy.", "The distances are means over each shared site's 6 nearest atoms."], "values": {"band_gap_eV": 4.85, "mixing_energy_meV_per_atom": -0.1, "interaction_parameter_eV_per_shared_site": -0.004, "formation_energy_eV_per_atom": -3.184, "net_spin_moment_μB_per_atom": null, "mean_sizes_of_spin_moments_in_atomic_spheres_μB": {"Co": 2.63}, "density_g_per_cm3": 3.39, "volume_Å3_per_atom": 11.02, "volume_above_vegards_law_percent": 0.0, "mean_nearest_neighbour_distances_Å": {"Co–O": 2.1, "Mg–O": 2.08}}, "structure": {"cell": {"a": 9.773, "b": 8.915, "c": 5.261, "beta": 105.91}, "sites": [["Ca", "4e", 0, 0.1998, 0.25], [{"Co": 0.25, "Mg": 0.75}, "4e", 0, 0.5917, 0.25], ["Si", "8f", 0.2134, 0.0933, 0.7686], ["O", "8f", 0.1161, 0.4118, 0.1437], ["O", "8f", 0.1384, 0.2502, 0.6789], ["O", "8f", 0.1495, 0.0176, 0.0027]], "relaxed_in": "r²SCAN+U", "starting_structure": "one between the relaxed CaCoSi2O6 and CaMgSi2O6, both begun in the structure of CaCoSi2O6, which is a measured one from the Crystallography Open Database"}, "ground_state": {"method": "r²SCAN+U", "program": "dft", "energy_above_hull_meV_per_atom": 0}, "notes_on_the_results": {"notes": ["The cell's spins were started in the antiferromagnetic order that was found for CaCoSi2O6, with its ions' orbitals filled as in the end members. No other start was tried, so a lower state may exist, and a real alloy's spins may be disordered. The mixing energy is taken from each end member's own lowest state, which for CaMgSi2O6 has no moments.", "The cell's net moment of 0.02 μB per atom doesn't count as a value, since it depends on how this one arrangement shares the atoms between the two directions of spin.", "The structure is the supercell's average, in CaCoSi2O6's symmetry, and the atoms lie up to 0.03 Å from its sites. A learned potential took the relaxation's first steps, and DFT finished it.", "The formation energy is relative to fcc Ca, hcp Mg, Co's fitted energy, diamond Si and O₂'s fitted energy."]}, "run_times": {"this_property": ["r²SCAN+U single point, 9 runs (20 atoms): from 10 s to 34 s (both of those: 45 k-points, spin-polarised, light settings) on 4 vCPUs (AMD EPYC), summing to 3.1 min.", "r²SCAN+U single point, 13 runs (spin-polarised): from 6 s (20 atoms, 64 k-points, light settings) to 25 s (40 atoms, 84 k-points) on 16 vCPUs (AMD EPYC), summing to 2.3 min.", "r²SCAN+U search for the lowest filling of the orbitals, 2 runs (spin-polarised, light settings): 20 s (40 atoms, 6 k-points) and 79 s (20 atoms, 12 k-points) on 4 vCPUs (AMD EPYC).", "r²SCAN+U relaxation (20 atoms, 45 k-points, spin-polarised, 6 steps): 19 s on 16 vCPUs (AMD EPYC).", "r²SCAN+U single point with band energies, 2 runs (40 atoms, 84 k-points, spin-polarised): 35 s (bands at 21 k-points) and 60 s (bands at 67 k-points) on 16 vCPUs (AMD EPYC).", "The learned potential PET-MAD, first guess at the structure, which DFT may not use (20 atoms): 13 s on 4 vCPUs (Intel Xeon).", "r²SCAN single point (20 atoms, 45 k-points, spin-polarised): 16 s on 4 vCPUs (Intel Xeon).", "r²SCAN single point (20 atoms, 168 k-points): 8 s on 16 vCPUs (AMD EPYC).", "r²SCAN relaxation (20 atoms, 45 k-points, 5 steps): 8 s on 16 vCPUs (AMD EPYC).", "r²SCAN single point with band energies, 2 runs (20 atoms, 168 k-points): 7 s (bands at 6 k-points) and 14 s (bands at 105 k-points) on 16 vCPUs (AMD EPYC).", "The learned potential PET-OMat, relaxations of the shaken end members, with the choice of their supercell (120 atoms): 58 s on 4 vCPUs (AMD EPYC).", "icet and the learned potential PET-OMat, search for a special quasirandom structure, and its relaxation to start DFT from (120 atoms): 41 s on 4 vCPUs (Intel Xeon).", "r²SCAN+U relaxation (120 atoms, 12 k-points, spin-polarised, 5 steps): 4.0 min on 16 vCPUs (AMD EPYC).", "r²SCAN+U single point (120 atoms, 36 k-points, spin-polarised): 8.3 min on 16 vCPUs (AMD EPYC).", "r²SCAN+U single point with band energies, 2 runs (120 atoms, 36 k-points, spin-polarised): 9.3 min (bands at 30 k-points) and 13 min (bands at 49 k-points) on 16 vCPUs (AMD EPYC).", "HSE06 single point with band energies (120 atoms, 4 k-points, bands at 1 k-point, spin-polarised): 4.0 min on 32 vCPUs (AMD EPYC).", "Together these used 13 vCPU-hours.", "Its runs, timed or not, include those on its pure end members."]}}